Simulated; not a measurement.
{"formula": "Pd6In2H", "space_group": "Fm-3m", "property": "optical response and colour of a metal", "method": {"name": "r²SCAN", "program": "dft", "known_error": "In our tests on 21 metals, its reflectance near 633 nm missed the measured one by 4 percentage points in the median, but by 19 to 28 in copper, TiN and AuAl₂, and in an earlier test by 38 in VN."}, "notes": ["The spectrum is that of independent particles, without local fields or spin–orbit coupling. The free electrons' damping isn't calculated, but taken as 0.1 eV. The transitions between bands are smeared by 0.1 eV, and their lifetimes, which would smooth peaks and dips, are left out.", "A reflectance is a flat surface's at normal incidence, and the colour is that of its mirror reflection in daylight. They and ε are means over polarisations. The film is free-standing and has that mean ε, and the sunlight is AM1.5G. The sphere is far smaller than the wavelength, and a value for a range is a mean over photon energy.", "The lowest plasmon is taken as the first energy at which ε₁ rises through zero with an ε₂ under 2, or under 5 if that zero is sharp."], "structure": {"cell": {"a": 8.04}, "sites": [["Pd", "24e", 0.2514, 0, 0], ["In", "8c", 0.25, 0.25, 0.25], ["H", "4a", 0, 0, 0]], "relaxed_in": "r²SCAN", "starting_structure": "a calculated one from the Alexandria database"}, "values": {"unscreened_plasma_energy_of_free_electrons_eV": 4.34, "lowest_plasmon_eV": null, "interband_onset_eV": null, "reflectance_percent": {"450 nm": 59, "550 nm": 67, "633 nm": 69, "650 nm": 69}, "permittivity_at_633_nm": {"ε1": -13, "ε2": 30}, "interband_ε2": {"0.5 eV": 19, "0.75 eV": 14, "1 eV": 27, "1.25 eV": 29, "1.5 eV": 40, "2 eV": 28, "3 eV": 9.7, "5 eV": 4.9}, "plasmonic_quality_−ε1/ε2_at_633_nm": 0.43, "colour_CIELAB": {"L*": 85, "a*": -1, "b*": 7, "C*": 7}, "sunlight_absorbed_by_an_opaque_piece_percent": 38, "daylight_through_a_10_nm_film_percent": 20, "absorption_of_a_small_sphere_in_water_um2_per_um3": {"400 to 700 nm": 17, "700 to 1350 nm": 3.3}, "mean_interband_ε2_from_800_to_2500_nm": 25}, "ground_state": {"method": "r²SCAN", "program": "dft", "energy_above_hull_meV_per_atom": 10, "magnetic_order": "none"}, "notes_on_the_results": {"notes": ["The mean ε₁ first rises through zero at 0.74 eV, but with an ε₂ of 18 that is too damped to count as a plasmon. The mean ε has no plasmon up to 24 eV.", "Up to 8 eV, the mean ε₂ of the transitions between bands has a local peak of 44 at 1.6 eV. It is already over 1 at 0.3 eV, the lowest energy that is looked at, so no onset is given.", "The absorption of a small sphere of it in water has no strong, clear peak between 0.5 and 5 eV, but rises to 79 μm² per μm³ by 5 eV. The sphere's plasmon needs ε₁ near −3.5 and a small ε₂."]}, "run_times": {"this_property": ["r²SCAN single point with independent-particle optics (9 atoms, 8×8×8 k-mesh, 139 bands, k·p interpolation between the k-points): 22 s on 4 vCPUs (AMD EPYC)."]}}